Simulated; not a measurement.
{"formula": "VO2F", "space_group": "P1", "property": "orbital make-up of the electronic states", "method": {"name": "r²SCAN, with Löwdin's projections of the states", "program": "our DFT code", "known_error": "In our tests on 61 crystals, our DFT code and VASP agreed within 0.05 eV on a centre and 1 point on a share nine times in ten, but another choice of orbitals often changes a share by 10 to 60% of itself, and typically moves a centre by 0.1 eV, or by 0.3 for an early metal's d and 0.7 for a metal's p."}, "notes": ["Our DFT code projects the states on free atoms' orbitals, made orthogonal by Löwdin's method, and our own script averages over energy, so counts and shares are approximate.", "A shell's centre is the mean energy of the middle 80% of its filled states, over all its element's atoms, and its marks are the means around their 10% and 90% points. Its count includes its share of the bonds, so a formally empty shell has one too.", "What a shell has below the lowest energy that is counted, as in the 2s bands of N, O and F, is left out, so its count can be short.", "Energies are from the valence-band top, and states are counted down to −12 eV. A shell may have gaps between its marks, so its centre is a mean and needn't be a level. Weight in a distant band can pull a mark far out, and the centre too.", "The shares of the highest filled and the lowest empty state are means over any states that are degenerate with them. Those within 0.3 eV can differ, since a flatter band nearby can outweigh that state.", "The rest of the states lies in shells that aren't named, such as most elements' outer s, or in no orbital, as between the atoms. Most metals' empty p shells aren't projected on, so their neighbours' counts and shares take in part of that weight.", "The remaining notes are on the crystal's structure and ground state.", "The gap in r²SCAN is typically 20 to 30% too narrow, by our tests."], "values": {"filled_shells": {"V 3d": {"electrons_per_atom": 2.8, "centre_eV": -3.65, "lower_mark_eV": -5.3, "upper_mark_eV": -1.6}, "O 2p": {"electrons_per_atom": 4.6, "centre_eV": -2.52, "lower_mark_eV": -4.8, "upper_mark_eV": -0.6}, "F 2p": {"electrons_per_atom": 5.6, "centre_eV": -3.54, "lower_mark_eV": -5.5, "upper_mark_eV": -1.5}}, "shares_within_0.3_eV_of_the_valence_band_top_percent": {"O 2p": 93, "F 2p": 4, "V 3d": 3, "the rest": 1}, "shares_within_0.3_eV_of_the_conduction_band_bottom_percent": {"V 3d": 81, "O 2p": 15, "F 2p": 2, "the rest": 2}, "shares_of_the_highest_filled_state_percent": {"O 2p": 94, "F 2p": 3, "V 3d": 2, "the rest": 1}, "shares_of_the_lowest_empty_state_percent": {"V 3d": 82, "O 2p": 15, "F 2p": 2, "the rest": 1}}, "structure": {"cell": {"a": 5.109, "b": 5.138, "c": 12.784, "alpha": 89.08, "beta": 90.17, "gamma": 60.06}, "sites": [["V", "1a", 0, 0, 0], ["V", "1a", 0.0139, 0.9757, 0.4928], ["V", "1a", 0.2408, 0.3665, 0.3301], ["V", "1a", 0.3263, 0.3626, 0.8288], ["V", "1a", 0.59, 0.7392, 0.1668], ["V", "1a", 0.6797, 0.6511, 0.6609], ["O", "1a", 0.0489, 0.2626, 0.4126], ["O", "1a", 0.1884, 0.0879, 0.9203], ["O", "1a", 0.2013, 0.6835, 0.4144], ["O", "1a", 0.2669, 0.9242, 0.5811], ["O", "1a", 0.2635, 0.7658, 0.0876], ["O", "1a", 0.3691, 0.5838, 0.7471], ["O", "1a", 0.3927, 0.0049, 0.2524], ["O", "1a", 0.6103, 0.2472, 0.9108], ["O", "1a", 0.6917, 0.908, 0.0812], ["O", "1a", 0.8501, 0.7728, 0.5813], ["O", "1a", 0.9393, 0.44, 0.7474], ["O", "1a", 0.9685, 0.5691, 0.2439], ["F", "1a", 0.0308, 0.6708, 0.915], ["F", "1a", 0.5148, 0.011, 0.747], ["F", "1a", 0.5393, 0.4267, 0.2514], ["F", "1a", 0.6214, 0.1109, 0.4163], ["F", "1a", 0.6938, 0.353, 0.5798], ["F", "1a", 0.8473, 0.3331, 0.0808]], "relaxed_in": "r²SCAN", "starting_structure": "a calculated one from the Materials Project"}, "ground_state": {"method": "r²SCAN", "program": "our DFT code", "energy_above_hull_meV_per_atom": 30, "magnetic_order": "none"}, "notes_on_the_results": {"notes": ["The remaining notes are on the crystal's structure and ground state.", "Another structure of this formula, one from the Materials Project in space group Cc, lies 26 meV per atom below the crystal."]}, "run_times": {"this_property": ["Our DFT code, r²SCAN single point with density of states (24 atoms, 108 k-points, 845-point k-mesh for the density of states): 4.8 min on 16 vCPUs (Intel Xeon)."]}}